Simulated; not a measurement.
{"formula": "Rb3NaCe2Te6", "space_group": "C2/m", "property": "Bader charges", "method": {"name": "r²SCAN+rVV10, with Bader's analysis of the density", "program": "our DFT code", "known_error": "In our tests on over 100 crystals, our DFT code's and VASP's mean charges of an element differed by 0.01 e in the median, and by about 0.3 e at most, in perchlorates, where our DFT code's match a calculation with all the electrons."}, "notes": ["A Bader charge is not an oxidation state: in a salt it's usually smaller, and in an alloy it also counts how the atoms share the space.", "Our own script averages the atoms' charges, and gives any maximum of the density on a bond between two like atoms of a non-metal or metalloid to those atoms.", "The values leave out spin–orbit coupling.", "The remaining notes are on the crystal's structure and ground state.", "r²SCAN leaves the 4f electron of trivalent Ce at the Fermi level, which can make an insulator a metal. A partly filled 4f shell has several states in r²SCAN, and a calculation can end in one that is up to 0.1 eV per atom above the lowest.", "Without spin–orbit coupling, a narrow gap in r²SCAN+rVV10 of a compound of Sb, Te, Hg or Tl can be too wide as well as too narrow.", "With spin–orbit coupling a gap in r²SCAN+rVV10 is usually too narrow, so it needn't be nearer the real one than the gap without."], "caution": "The crystal's structure or ground state is in some doubt; see the notes after the results.", "structure": {"cell": {"a": 7.982, "b": 13.817, "c": 8.754, "beta": 107.56}, "sites": [["Rb", "2a", 0, 0, 0], ["Rb", "4g", 0, 0.3417, 0], ["Na", "2d", 0, 0.5, 0.5], ["Ce", "4h", 0, 0.1676, 0.5], ["Te", "4i", 0.216, 0, 0.6993], ["Te", "8j", 0.2443, 0.3239, 0.7043]], "relaxed_in": "r²SCAN+rVV10", "starting_structure": "a calculated one from the Alexandria database"}, "values": {"mean_charges_e": {"Rb": 0.78, "Na": 0.85, "Ce": 1.72, "Te": -1.1}, "mean_basin_volumes_Å3": {"Rb": 30.2, "Na": 10.5, "Ce": 21.6, "Te": 52.6}}, "ground_state": {"method": "r²SCAN+rVV10", "program": "our DFT code", "energy_above_hull_meV_per_atom": 50, "magnetic_order": "none"}, "notes_on_the_results": {"notes": ["The remaining notes are on the crystal's structure and ground state.", "Its Ce comes out tetravalent, with no moment, which is doubtful in a compound without N, O, F or Cl: in our tests Ce was trivalent in all 30 such compounds that had a gap and a measured structure, though most of their formulas ask for that. So the real crystal, if it exists, may have moments on Ce, and then a narrower gap or none, whatever the method's usual error."]}, "run_times": {"this_property": ["Our DFT code, r²SCAN+rVV10 single point with Bader charges (12 atoms, 100 k-points): 43 s on 16 vCPUs (Intel Xeon)."]}}